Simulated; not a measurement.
{"formula": "BaSrTi2O6", "space_group": "I4mm", "property": "phonon spectrum", "method": {"name": "harmonic phonons by finite displacements in r²SCAN", "program": "Our DFT code for the forces and phonopy 4.13 for the interpolation, with our own scripts for the force constants and sums", "known_error": "In our tests of r²SCAN, 11 of 136 crystals with a measured structure had an imaginary mode, and in 7 crystals whose lowest mode was at 20i to 73i cm⁻¹, VASP's lay within 9 cm⁻¹ of it."}, "notes": ["The force constants are from frozen waves at 4 distinct wavevectors, on a superlattice that is at least 11 Å across.", "The LO–TO splitting is from Born charges and ε∞ found by perturbation theory in our DFT code with r²SCAN.", "The zone's boundary is listed only where a wave doubles the cell.", "The dispersion's lines are in the reciprocal axes of the conventional cell, and run from Γ up to the wave that doubles the primitive cell. A point with * is interpolated, which is least sure for the lowest branches, and can make a real mode imaginary. At ζ = 0 the longitudinal modes have their shift for that direction.", "A negative frequency is an imaginary one.", "Wavevectors q are in the reciprocal axes of the conventional cell.", "The remaining notes are on the crystal's structure and ground state.", "The gap in r²SCAN is typically 20 to 30% too narrow, by our tests."], "caution": "Some of these results are doubtful; see the notes after them.", "structure": {"cell": {"a": 5.574, "c": 8.021}, "sites": [["Ba", "2a", 0, 0, 0], ["Sr", "2a", 0, 0, 0.4944], ["Ti", "4b", 0, 0.5, 0.2428], ["O", "4b", 0, 0.5, 0.0125], ["O", "8c", 0.2489, 0.2489, 0.2593]], "relaxed_in": "r²SCAN", "starting_structure": "an ordered model of a disordered alloy, made by putting other elements into a structure from the Materials Project or the Crystallography Open Database and relaxing it with the learned potential PET-OMat"}, "values": {"has_imaginary_modes": true, "most_imaginary_frequency_cm-1": -92, "most_imaginary_at": "Γ", "highest_frequency_cm-1": 804, "optical_frequencies_at_gamma_cm-1": [-92, -92, 111, 111, 112, 119, 132, 132, 166, 172, 172, 291, 295, 295, 296, 301, 414, 414, 418, 435, 435, 445, 498, 498, 540, 566, 803], "frequencies_at_zone_boundary_cm-1": {"q = (0, 0, 1)": [-11, -11, 104, 104, 104, 119, 119, 137, 160, 183, 183, 229, 250, 263, 263, 320, 341, 341, 346, 346, 439, 462, 462, 469, 469, 473, 483, 513, 759, 763], "q = (1/2, 1/2, 0)": [49, 79, 95, 102, 107, 113, 116, 141, 157, 177, 196, 249, 271, 275, 292, 326, 342, 342, 345, 356, 382, 399, 462, 462, 471, 511, 541, 559, 704, 777], "q = (1/2, 0, 1/2)": [92, 98, 103, 107, 107, 121, 174, 177, 186, 194, 203, 267, 270, 286, 289, 290, 306, 326, 374, 376, 386, 389, 462, 469, 473, 486, 542, 548, 768, 773]}, "dispersion_cm-1": {"(ζ, 0, 0)": {"ζ = 0": [-92, 0, 0, 0, 110, 111, 112, 119, 130, 132, 166, 171, 172, 291, 295, 295, 296, 301, 413, 414, 418, 431, 435, 445, 467, 498, 540, 566, 716, 803], "ζ = 1/2*": [87, 95, 103, 115, 116, 126, 167, 194, 196, 200, 206, 248, 276, 291, 300, 305, 317, 327, 327, 365, 408, 408, 447, 453, 483, 495, 524, 563, 743, 795], "ζ = 1": [-11, -11, 104, 104, 104, 119, 119, 137, 160, 183, 183, 229, 250, 263, 263, 320, 341, 341, 346, 346, 439, 462, 462, 469, 469, 473, 483, 513, 759, 763]}, "(ζ, ζ, 0)": {"ζ = 0": [-92, 0, 0, 0, 110, 111, 112, 119, 130, 132, 166, 171, 172, 291, 295, 295, 296, 301, 413, 414, 418, 431, 435, 445, 467, 498, 540, 566, 716, 803], "ζ = 1/4*": [53, 85, 108, 111, 118, 122, 124, 129, 174, 175, 189, 192, 221, 296, 300, 308, 312, 318, 323, 390, 411, 425, 447, 464, 489, 493, 532, 569, 728, 798], "ζ = 1/2": [49, 79, 95, 102, 107, 113, 116, 141, 157, 177, 196, 249, 271, 275, 292, 326, 342, 342, 345, 356, 382, 399, 462, 462, 471, 511, 541, 559, 704, 777]}, "(0, 0, ζ)": {"ζ = 0": [-92, -92, 0, 0, 0, 111, 111, 112, 128, 132, 132, 172, 172, 184, 291, 295, 295, 301, 414, 414, 418, 435, 435, 440, 473, 498, 498, 566, 751, 803], "ζ = 1/2*": [-63, -63, 94, 94, 114, 118, 122, 122, 125, 170, 170, 188, 188, 206, 257, 306, 315, 315, 380, 380, 428, 455, 455, 456, 486, 486, 488, 533, 764, 781], "ζ = 1": [-11, -11, 104, 104, 104, 119, 119, 137, 160, 183, 183, 229, 250, 263, 263, 320, 341, 341, 346, 346, 439, 462, 462, 469, 469, 473, 483, 513, 759, 763]}}, "density_of_states": {"bin_width_cm-1": 50, "percent_of_modes": [1, 7, 16, 11, 8, 8, 10, 8, 6, 10, 6, 2, 0, 0, 2, 4, 0], "percent_imaginary": 0.3}, "mean_frequency_cm-1": null, "zero_point_energy_meV_per_atom": null, "vibrational_entropy_J_per_K_mol_atoms": null, "isochoric_heat_capacity_J_per_K_mol_atoms": null}, "ground_state": {"method": "r²SCAN", "program": "our DFT code", "energy_above_hull_meV_per_atom": 10, "magnetic_order": "none"}, "notes_on_the_results": {"notes": ["There are imaginary modes at 2 of the 4 wavevectors that were calculated. The lowest calculated mode is 92i cm⁻¹ at Γ. It has 59% of its kinetic energy on O and 38% on Ti, and moves the atoms mostly perpendicular to c. O moves furthest. So the crystal would distort at 0 K, unless zero-point motion prevents it. Heat can make such a structure stable, which harmonic phonons can't show.", "The optical frequencies at Γ are without the shift of the longitudinal modes, which takes none above the highest.", "The sums over the modes don't count as values, since they need every mode to be real. With every imaginary mode, which is 0.3% of all, taken as a real one of the same size, the sums over the zone give a mean frequency of 316 cm⁻¹, a zero-point energy of 58.8 meV per atom, and at 298 K an entropy of 22.0 and a heat capacity of 20.1 J/(K·mol of atoms). The lowest gap in the spectrum runs from 570 to 704 cm⁻¹."]}, "run_times": {"this_property": ["Our DFT code, r²SCAN single point, 13 runs (10 atoms, 6×6×6 k-mesh): 12 to 28 s each on 4 vCPUs (AMD EPYC), summing to 4.9 min.", "Our DFT code, r²SCAN single point, 35 runs (20 atoms, 108 k-points): 11 to 22 s each on 16 vCPUs, summing to 9.0 min.", "Our DFT code, r²SCAN DFPT permittivity and Born charges with their ground state (10 atoms, 5×5×5 k-mesh, further k-points of its own for the field's response): 9 s on 16 vCPUs (AMD EPYC).", "phonopy, phonon spectrum and thermal properties from given force constants (10 atoms): 2 s on 4 vCPUs (AMD EPYC).", "phonopy, phonon density of states from given force constants (10 atoms): 3 s on 4 vCPUs (AMD EPYC).", "phonopy, phonon dispersion from given force constants (10 atoms): 2 s on 4 vCPUs (AMD EPYC).", "Together these used 2.8 vCPU-hours."]}}